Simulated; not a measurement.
{"formula": "TaON", "space_group": "I4_1md", "property": "effective masses", "method": {"name": "r²SCAN without spin–orbit coupling or phonons, as the bare bands' conductivity masses, averaged over each edge's carriers at 300 K", "program": "The DFT code and BoltzTraP2 26.3.1", "known_error": "In our tests against HSE06 with spin–orbit coupling, r²SCAN's mean masses were 8% off for the electrons of 12 semiconductors and 13% off for the holes of nine, which were mostly too light."}, "notes": ["A carrier's mass is the harmonic mean over directions.", "The distance to the next band is the least at one k-point, among the states within 0.1 eV of the edge.", "Coordinates of k are in the reciprocal axes of the conventional cell.", "The remaining notes are on the crystal's structure and ground state.", "The gap in r²SCAN is typically 20 to 30% too narrow, by our tests."], "values": {"electron_mass_mₑ": 0.41, "electron_masses_by_direction_mₑ": {"in the ab plane": 0.29, "along c": 2.3}, "electron_density_of_states_mass_mₑ": 0.57, "effective_density_of_conduction_states_at_300_K_per_cm3": 1.1e+19, "conduction_bottom_at": "Γ", "distance_to_the_next_conduction_band_eV": 0.97, "hole_mass_mₑ": 0.62, "hole_masses_by_direction_mₑ": {"in the ab plane": 0.49, "along c": 1.2}, "hole_density_of_states_mass_mₑ": 1.0, "effective_density_of_valence_states_at_300_K_per_cm3": 2.6e+19, "valence_top_at": "zone-boundary point k = (0, 0, 1)", "distance_to_the_next_valence_band_eV": 0.0}, "structure": {"cell": {"a": 3.907, "c": 10.279}, "sites": [["Ta", "4a", 0, 0, 0], ["O", "4a", 0, 0, 0.2279], ["N", "4a", 0, 0, 0.8112]], "relaxed_in": "r²SCAN", "starting_structure": "a calculated one from the Alexandria database"}, "ground_state": {"method": "r²SCAN", "program": "dft", "energy_above_hull_meV_per_atom": 74, "magnetic_order": "none"}, "notes_on_the_results": {"notes": ["Two bands meet at the valence top, to within 5 meV.", "The remaining notes are on the crystal's structure and ground state.", "The crystal lies 74 meV per atom above another structure of this formula, a measured one (COD 1525454) in space group P2_1/c."]}, "run_times": {"this_property": ["r²SCAN single point with band energies, 6 runs (6 atoms, 128 k-points): from 7 s (bands at 48 k-points) to 13 s (bands at 320 k-points) on 4 vCPUs (AMD EPYC), summing to 64 s.", "BoltzTraP2, band interpolation and Boltzmann transport (6 atoms, 3 bands, 349 irreducible k-points): 35 s on 4 vCPUs (AMD EPYC).", "Together these used 6.6 vCPU-minutes."]}}